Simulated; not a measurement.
{"formula": "Sc2VMoO6", "space_group": "R3", "property": "band gap", "method": {"name": "HSE06, without phonons or spin–orbit coupling", "program": "our DFT code", "known_error": "In our tests on 44 magnetic insulators of 3d metals, HSE06 missed the measured gap, mostly an edge of absorption, by 0.7 eV on average, and was usually too wide."}, "notes": ["Whether the gap is direct is judged in the zone of the magnetic cell, which is twice as large as the crystal's primitive cell and folds its bands.", "Excitations within a partly filled d shell can absorb light far below this gap.", "An atomic sphere holds only a third to three quarters of a 4d or 5d ion's spin.", "The remaining notes are on the crystal's structure and ground state.", "In r²SCAN+U, our DFT code puts Mo₂O₃, of which our lists have no measured sample, 0.2 eV per Mo below a mixture of Mo and MoO₂, with the metal at its fitted energy. VASP, whose U acts on other orbitals, puts it 0.1 eV above. So the energy of a reaction in which trivalent Mo changes its valence is unsure by a few tenths of an eV per Mo, which can bear on the energy above the hull.", "The gap in r²SCAN+U may be too narrow, but a U on Mo or W can also open a gap in a crystal that is really a metal.", "r²SCAN+U can choose the wrong magnetic order, or give one to a crystal that really has none."], "caution": "Some of these results are doubtful; see the notes after them.", "structure": {"cell": {"a": 5.271, "c": 14.189}, "sites": [["Sc", "3a", 0, 0, 0], ["Sc", "3a", 0, 0, 0.499], ["V", "3a", 0, 0, 0.7058], ["Mo", "3a", 0, 0, 0.2056], ["O", "9b", -0.002, 0.7056, 0.6094], ["O", "9b", 0.033, 0.3512, 0.7732]], "relaxed_in": "r²SCAN+U (U = 1 eV on V and 2.7 eV on Mo)", "starting_structure": "a calculated one from the Alexandria database"}, "values": {"band_gap_eV": 2.59, "gap_type": "direct", "least_direct_gap_eV": 2.59, "sizes_of_the_largest_moments_within_atomic_spheres_μB": {"Mo": 1.66, "V": 1.55}}, "ground_state": {"method": "r²SCAN+U", "program": "our DFT code", "energy_above_hull_meV_per_atom": 32, "band_gap_eV": 1.68, "magnetic_order": "antiferromagnetic"}, "notes_on_the_results": {"notes": ["HSE06 can hold up moments and open a false gap in a compound of a 4d or 5d metal that is really a metal, as many ruthenates and molybdates are."]}, "run_times": {"this_property": ["Our DFT code, HSE06 single point with band energies (20 atoms, 32 k-points, bands at 3 k-points, spin-polarised): 78 s on 16 vCPUs (AMD EPYC)."]}}